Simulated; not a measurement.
{"formula": "Sr4Fe3InO12", "space_group": "Im-3m", "property": "electric field gradients and quadrupole couplings", "method": {"name": "r²SCAN+U (U = 2.5 eV on Fe)", "program": "dft", "known_error": "In our tests on 74 crystals, none a known magnet or with a U, 83 quadrupole couplings lay typically 10% from the measured ones, but small ones can be far off, and in four salts with nearly degenerate d orbitals Fe's Mössbauer splittings were mostly 1.6 to 3 times too large."}, "notes": ["The gradients are for atoms at rest. Vzz is the tensor's principal value of largest size. A coupling is the size of eQVzz/h, for the isotope's tabulated quadrupole moment Q (Stone, IAEA, INDC(NDS)-0833, 2021). A site's number counts its element's sites in the structure's order.", "Spin–orbit coupling is left out, which can move the gradients at and beside In. In our tests it moved some heavy elements' by next to nothing, and Bi's in Bi₂Se₃ by over half.", "The gradients are those of the magnetic state, whose order, uneven filling of the orbitals or slight distortion can give a site a gradient or an asymmetry that the structure's symmetry forbids. Where it makes a site's atoms differ, the largest is given. An NQR line leaves out the hyperfine field of that order, which would split it.", "The remaining notes are on the crystal's structure and ground state.", "r²SCAN+U can choose the wrong magnetic order, or give one to a crystal that really has none."], "caution": "Some of these results are doubtful; see the notes after them.", "structure": {"cell": {"a": 7.819}, "sites": [["Sr", "8c", 0.25, 0.25, 0.25], ["Fe", "6b", 0, 0.5, 0.5], ["In", "2a", 0, 0, 0], ["O", "12d", 0.25, 0, 0.5], ["O", "12e", 0.2663, 0, 0]], "relaxed_in": "r²SCAN+U (U = 2.5 eV on Fe)", "starting_structure": "a calculated one from the Alexandria database"}, "values": {"sites": {"Sr": {"Vzz_1e21_V_per_m2": 2.11, "asymmetry": 0.0, "isotope": "87Sr", "quadrupole_coupling_size_MHz": 15.6, "highest_NQR_line_MHz": 2.6}, "Fe": {"Vzz_1e21_V_per_m2": -5.47, "asymmetry": 0.0}, "In": {"Vzz_1e21_V_per_m2": 0.0}, "O1": {"Vzz_1e21_V_per_m2": 15.1, "asymmetry": 0.0, "Vzz_axis": "along ⟨100⟩ (towards a neighbouring Fe)", "isotope": "17O", "quadrupole_coupling_size_MHz": 9.34, "highest_NQR_line_MHz": 2.8}, "O2": {"Vzz_1e21_V_per_m2": 10.6, "asymmetry": 0.0, "Vzz_axis": "along ⟨100⟩ (towards a neighbouring Fe)", "isotope": "17O", "quadrupole_coupling_size_MHz": 6.56, "highest_NQR_line_MHz": 1.97}}}, "ground_state": {"method": "r²SCAN+U", "program": "dft", "energy_above_hull_meV_per_atom": 39, "magnetic_order": "ferromagnetic"}, "notes_on_the_results": {"notes": ["By Löwdin's projections, O1's p orbital along the axis of Vzz holds 1.43 electrons, and the two across it 1.77 each on average; O2's p orbital along the axis of Vzz holds 1.50 electrons, and the two across it 1.75 each on average. These counts move charge from anions to cations, so they compare only between sites with like neighbours, and to about 0.03 electron. In our tests such counts followed large changes of a gradient, but not always those of about 10%.", "At Sr and Fe, a coarser mesh of k-points may change the gradient by up to a quarter, or by 0.04 × 10²¹ V/m² where it is small.", "The remaining notes are on the crystal's structure and ground state.", "The Fe ions lie on a symmetry axis and, by a rough count from the net moment, may have their d level partly filled, and no run started from a Jahn–Teller distortion that alternates from ion to ion. So r²SCAN+U could have missed a gap that needs such a distortion, or an order of the orbitals or charges.", "The electrons with a U may settle in several states, and this is the lowest that a search found in this cell.", "The crystal comes out as a metal with its U, which suits insulators: a U favours moments, and an order of charges or orbitals that would open a gap can be missed."]}, "run_times": {"this_property": ["r²SCAN+U single point with electric field gradients, 2 runs (20 atoms, spin-polarised): 23 s (8×8×8 k-mesh) and 35 s (10×10×10 k-mesh) on 16 vCPUs (AMD EPYC).", "r²SCAN+U single point (20 atoms, 8×8×8 k-mesh, spin-polarised): 23 s on 16 vCPUs (AMD EPYC).", "Together these used 22 vCPU-minutes."]}}